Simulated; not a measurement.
{"formula": "WN", "space_group": "P-6m2", "property": "dilute substitutional solute", "of": {"solute": "Si"}, "method": {"name": "r²SCAN supercell, relaxed in a fixed cell and corrected for its strain", "program": "dft", "known_error": "In pure non-magnetic metals, plain r²SCAN missed 22 measured heats of solution by 0.13 eV on average and up to 0.5, 32 changes of volume by 0.6 Å³ and up to 3.8, with transition metals' the worst, and 18 bindings with a vacancy by 0.07 eV and up to 0.2, and all three heats at saturation were 0.3 to 0.7 eV too high; no compound was checked."}, "notes": ["One atom of Si took the place of one of W or N in a supercell of 64 atoms that repeats every 9.5 Å, and the atoms were relaxed in the fixed cell. Each of two unlike sites was calculated.", "No site between the atoms was calculated. Each relaxation kept its starting symmetry, so a lower form with less would have been missed. Zero-point motion and the entropy of vibrations are left out.", "The values leave out spin–orbit coupling.", "The remaining notes are on the crystal's structure and ground state.", "A real form can lie above another if it is made at high pressure or temperature. DFT can also misrank two forms, as r²SCAN puts rutile above anatase, and hcp Co above bcc."], "structure": {"cell": {"a": 2.852, "c": 2.891}, "sites": [["W", "1a", 0, 0, 0], ["N", "1d", "1/3", "2/3", 0.5]], "relaxed_in": "r²SCAN", "starting_structure": "a calculated one from the Materials Project"}, "values": {"replaces": "W", "heat_of_solution_from_its_element_eV": 0.97, "chemical_potential_of_the_replaced_atom_for_that_heat_from_its_element_eV": 0.0, "heat_of_solution_at_saturation_eV": 2.98, "change_of_volume_Å3_per_solute_atom": -0.9}, "ground_state": {"method": "r²SCAN", "program": "dft", "energy_above_hull_meV_per_atom": 326, "magnetic_order": "none"}, "notes_on_the_results": {"notes": ["Its heat of solution on W is 0.97 eV, counted from Si (space group Fd-3m). By these energies the host can't form from its gas at 1000 K and 1 bar, so that is in the growth that needs the least of it, with a chemical potential, counted from the element at 0 K, of 0.00 eV for W, in equilibrium with elemental W. It would be 1.19 eV on N. At saturation the heat on W is 2.98 eV, with chemical potentials, counted from the elements at 0 K, of −2.01 eV for Si and 0.00 eV for W, in equilibrium with elemental W and solid WSi₂N₄ from our own calculations. The higher that is, the less dissolves. The host lies 313 meV per atom above its competing phases, which set the chemical potentials. Its own atoms' are on average that much higher, and one element's may be several times that, which would shift the heats.", "Relaxing moves the nearest atoms: 6 N by between 0.10 Å inwards and 0.13 Å outwards. By the cell's stress and the host's bulk modulus, each atom of Si would shrink the crystal by 0.9 Å³, or 9% of a mean atom's volume. No moment was put on the solute.", "The remaining notes are on the crystal's structure and ground state.", "The crystal lies 326 meV per atom above another structure of this formula, one from OQMD in space group Pm-3m."]}, "run_times": {"this_property": ["Choice of a supercell: 3 s on 16 vCPUs (AMD EPYC).", "r²SCAN single point, 3 runs (2 atoms, 6,912 k-points): 20 to 26 s each on 4 vCPUs (AMD EPYC), summing to 67 s.", "r²SCAN single point, 4 runs (64 atoms): from 49 s (3×3×3 k-mesh, spin-polarised) to 1.8 min (6×6×6 k-mesh) on 16 vCPUs (AMD EPYC), summing to 5.2 min.", "r²SCAN relaxation in a fixed cell, 4 runs (64 atoms, 3×3×3 k-mesh): from 37 s to 59 s (both of those: 7 steps) on 16 vCPUs (AMD EPYC), summing to 3.1 min.", "Together these used 2.3 vCPU-hours.", "Its runs, timed or not, include those on the perfect crystal, but not any shared ones behind its elements' energies and its competing phases."]}}